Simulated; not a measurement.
{"formula": "Ba2SrSnSe4", "space_group": "P2/m", "property": "Mössbauer parameters", "of": {"nucleus": "119Sn"}, "method": {"name": "r²SCAN+rVV10", "program": "dft", "known_error": "In our tests its isomer shifts missed 27 measured ones by 0.12 mm/s on average, and its splittings were typically a quarter off, and too large for tin(II)."}, "notes": ["The parameters are for atoms at rest. Velocities are for the γ ray of 23.87 keV. The splitting has the sign of eQVzz, for the excited level's tabulated quadrupole moment Q of −132 mb (Stone, IAEA, INDC(NDS)-0833, 2021).", "The isomer shift is against CaSnO₃ or SnO₂, from the density at the nucleus by a straight line that is fitted to the measured shifts of 27 sites. How well it ranks similar crystals hasn't been tested.", "Spin–orbit coupling is left out, which can move the gradients at and beside Sn. In our tests it moved some heavy elements' by next to nothing, and Bi's in Bi₂Se₃ by over half.", "The remaining notes are on the crystal's structure and ground state.", "The gap in r²SCAN+rVV10 is typically 20 to 30% too narrow, by our tests."], "structure": {"cell": {"a": 7.795, "b": 4.507, "c": 7.82, "beta": 109.43}, "sites": [["Ba", "1a", 0, 0, 0], ["Ba", "1f", 0, 0.5, 0.5], ["Sr", "1e", 0.5, 0.5, 0], ["Sn", "1g", 0.5, 0, 0.5], ["Se", "2m", 0.266, 0, 0.7531], ["Se", "2n", 0.2672, 0.5, 0.2577]], "relaxed_in": "r²SCAN+rVV10", "starting_structure": "a calculated one from the Alexandria database"}, "values": {"sites": {"Sn": {"isomer_shift_mm_per_s": 3.98, "quadrupole_splitting_mm_per_s": -0.03, "Vzz_1e21_V_per_m2": 0.37, "asymmetry": 0.2, "Vzz_axis": "at 47° to its shortest bond (to Se)"}}}, "ground_state": {"method": "r²SCAN+rVV10", "program": "dft", "energy_above_hull_meV_per_atom": 61, "magnetic_order": "none"}, "notes_on_the_results": {"notes": ["By Löwdin's projections, Sn's valence shell holds 1.92 s and 1.57 p electrons, of which the p orbital along the axis of Vzz holds 0.52 electrons, and the two across it 0.53 each on average. These counts move charge from anions to cations, so they compare only between sites with like neighbours, and to about 0.03 electron. In our tests an imbalance of under 0.2 electron followed the gradient poorly. In a few test crystals an s electron was worth about +3.6 mm/s of shift, and a p electron −0.4."]}, "run_times": {"this_property": ["r²SCAN+rVV10 single point with electric field gradients (8 atoms, 128 k-points): 22 s on 4 vCPUs (AMD EPYC).", "r²SCAN+rVV10 single point (8 atoms, 128 k-points): 30 s on 4 vCPUs (AMD EPYC).", "Together these used 3.5 vCPU-minutes."]}}